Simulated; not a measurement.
{"formula": "BaCu2Al5", "space_group": "Immm", "property": "optical response and colour of a metal", "method": {"name": "r²SCAN", "program": "dft", "known_error": "In our tests on 21 metals, its reflectance near 633 nm missed the measured one by 4 percentage points in the median, but by 19 to 28 in copper, TiN and AuAl₂, and in an earlier test by 38 in VN."}, "notes": ["The spectrum is that of independent particles, without local fields or spin–orbit coupling. The free electrons' damping isn't calculated, but taken as 0.1 eV. The transitions between bands are smeared by 0.1 eV, and their lifetimes, which would smooth peaks and dips, are left out.", "A reflectance is a flat surface's at normal incidence, and the colour is that of its mirror reflection in daylight. They and ε are means over polarisations. The film is free-standing and has that mean ε, and the sunlight is AM1.5G. The sphere is far smaller than the wavelength, and a value for a range is a mean over photon energy.", "r²SCAN puts the filled d bands of Cu too high, so any transitions from them begin too low, in a true metal by some tenths of an eV.", "The lowest plasmon is taken as the first energy at which ε₁ rises through zero with an ε₂ under 2, or under 5 if that zero is sharp. The strongest peak of energy loss can lie far higher. Over 8 eV ε₁ often grazes zero, so the plasmon can be many eV wide, and another zero could have counted. Its energy hasn't been tested against measurement."], "values": {"unscreened_plasma_energy_of_free_electrons_eV": 4.71, "least_unscreened_plasma_energy_over_polarisations_eV": 4.04, "polarisation_of_plasmon_and_onset": "along a", "lowest_plasmon_eV": 12.62, "interband_onset_eV": null, "reflectance_percent": {"450 nm": 64, "550 nm": 63, "633 nm": 61, "650 nm": 61}, "permittivity_at_633_nm": {"ε1": 3.8, "ε2": 36}, "interband_ε2": {"0.5 eV": 33, "0.75 eV": 16, "1 eV": 15, "1.25 eV": 25, "1.5 eV": 26, "2 eV": 35, "3 eV": 19, "5 eV": 4.3}, "colour_CIELAB": {"L*": 83, "a*": -1, "b*": -1, "C*": 1}, "sunlight_absorbed_by_an_opaque_piece_percent": 40, "daylight_through_a_10_nm_film_percent": 13, "width_of_hyperbolic_range_eV": 0.16, "absorption_of_a_small_sphere_in_water_um2_per_um3": {"400 to 700 nm": 9.7, "700 to 1350 nm": 4.5}, "mean_interband_ε2_from_800_to_2500_nm": 21}, "structure": {"cell": {"a": 4.109, "b": 7.247, "c": 10.049}, "sites": [["Ba", "2a", 0, 0, 0], ["Cu", "4j", 0.5, 0, 0.2649], ["Al", "2d", 0.5, 0, 0.5], ["Al", "8l", 0, 0.1846, 0.3416]], "relaxed_in": "r²SCAN", "starting_structure": "a calculated one from the Alexandria database"}, "ground_state": {"method": "r²SCAN", "program": "dft", "energy_above_hull_meV_per_atom": 0, "magnetic_order": "none"}, "notes_on_the_results": {"notes": ["The free electrons' plasma energy is 4.71 eV (5.6 along a, 4.3 along b and 4.0 along c). The plasmon is given for light polarised along a, where the crystal conducts best. That polarisation's ε₁ first rises through zero at 1.18 eV, but with an ε₂ of 12 that is too damped to count as a plasmon. The lowest zero that is sharp, or has little loss, is the plasmon at 12.62 eV.", "Up to 8 eV, the mean ε₂ of the transitions between bands has a local peak of 36 at 1.9 eV. For light polarised along a, the ε₂ of the transitions between bands is already over 1 at 0.3 eV, the lowest energy that is looked at, so no onset is given. A clear window, in which it stays under 1 just above the plasmon, is looked for only where the plasmon lies under 5 eV.", "At 633 nm, by axis, ε is 5.1 + 36i along a, 9.5 + 31i along b and −3.1 + 40i along c. Depending on the polarisation, it reflects 61% along a, 57% along b and 65% along c, a contrast of 9 points by the unrounded values.", "Between 0.5 and 5 eV, a small sphere of it in water absorbs with its most prominent peak at 1.11 eV, where its cross-section for each volume is 5.6 μm² per μm³ and ε is −4.4 + 11i for the polarisation that absorbs most. By 5 eV that cross-section has risen further, to 104. The sphere's plasmon needs ε₁ near −3.5 and a small ε₂.", "From 0.87 eV to 1.03 eV the crystal is hyperbolic: ε₁ is negative for one polarisation and positive for another, and in both larger in size than ε₂. The loss matters least at 0.98 eV, where ε is −16 + 11i along a, 2.0 + 15i along b and 27 + 23i along c. Its lower end is set by the positive ε₁, and just beyond it ε is 19 + 20i along c. Its upper end is set by the negative ε₁, and just beyond it ε is −10 + 11i along a."]}, "run_times": {"this_property": ["r²SCAN single point with independent-particle optics (8 atoms, 432 k-points, 49 empty bands): 13 min on 4 vCPUs (AMD EPYC)."]}}